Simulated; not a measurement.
{"formula": "ZnV2O6", "space_group": "P-1", "property": "orbital make-up of the electronic states", "method": {"name": "r²SCAN, with Löwdin's projections of the states", "program": "our DFT code", "known_error": "In our tests on 61 crystals, our DFT code and VASP agreed within 0.05 eV on a centre and 1 point on a share nine times in ten, but another choice of orbitals often changes a share by 10 to 60% of itself, and typically moves a centre by 0.1 eV, or by 0.3 for an early metal's d and 0.7 for a metal's p."}, "notes": ["Our DFT code projects the states on free atoms' orbitals, made orthogonal by Löwdin's method, and our own script averages over energy, so counts and shares are approximate.", "A shell's centre is the mean energy of the middle 80% of its filled states, over all its element's atoms, and its marks are the means around their 10% and 90% points. Its count includes its share of the bonds, so a formally empty shell has one too.", "What a shell has below the lowest energy that is counted, as in the 2s bands of N, O and F, is left out, so its count can be short.", "In our tests against measurement (in arXiv:1505.05245 and arXiv:2007.11150), r²SCAN put the d states of Zn and Cd 1.6 to 3.2 eV too high.", "Energies are from the valence-band top, and states are counted down to −12 eV, or −17 for Zn 3d. A shell may have gaps between its marks, so its centre is a mean and needn't be a level. Weight in a distant band can pull a mark far out, and the centre too.", "The shares of the highest filled and the lowest empty state are means over any states that are degenerate with them. Those within 0.3 eV can differ, since a flatter band nearby can outweigh that state.", "The rest of the states lies in shells that aren't named, such as most elements' outer s, or in no orbital, as between the atoms. Most metals' empty p shells aren't projected on, so their neighbours' counts and shares take in part of that weight.", "The remaining notes are on the crystal's structure and ground state.", "In our tests on thirteen oxides of pentavalent V, the gap in r²SCAN was from 13% narrower than the measured one to 30% wider, and more often wider."], "values": {"filled_shells": {"Zn 3d": {"electrons_per_atom": 9.9, "centre_eV": -4.21, "lower_mark_eV": -5.3, "upper_mark_eV": -1.9}, "V 3d": {"electrons_per_atom": 2.9, "centre_eV": -3.37, "lower_mark_eV": -5.1, "upper_mark_eV": -1.4}, "O 2p": {"electrons_per_atom": 4.8, "centre_eV": -2.6, "lower_mark_eV": -5.0, "upper_mark_eV": -0.6}}, "shares_within_0.3_eV_of_the_valence_band_top_percent": {"O 2p": 85, "Zn 3d": 10, "V 3d": 4, "the rest": 2}, "shares_within_0.3_eV_of_the_conduction_band_bottom_percent": {"V 3d": 77, "O 2p": 17, "Zn 3d": 1, "the rest": 5}, "shares_of_the_highest_filled_state_percent": {"O 2p": 93, "Zn 3d": 4, "V 3d": 1, "the rest": 1}, "shares_of_the_lowest_empty_state_percent": {"V 3d": 81, "O 2p": 14, "the rest": 5}}, "structure": {"cell": {"a": 4.829, "b": 7.187, "c": 8.883, "alpha": 102.28, "beta": 90.15, "gamma": 93.1}, "sites": [["Zn", "1a", 0, 0, 0], ["Zn", "2i", 0.0208, 0.023, 0.6688], ["V", "2i", 0.1233, 0.5836, 0.7632], ["V", "2i", 0.4552, 0.7126, 0.1064], ["V", "2i", 0.4575, 0.7132, 0.471], ["O", "2i", 0.1074, 0.8222, 0.8003], ["O", "2i", 0.1687, 0.8431, 0.1407], ["O", "2i", 0.1714, 0.8452, 0.4821], ["O", "2i", 0.1936, 0.521, 0.2534], ["O", "2i", 0.3018, 0.5286, 0.9228], ["O", "2i", 0.301, 0.5264, 0.5856], ["O", "2i", 0.3459, 0.1666, 0.3936], ["O", "2i", 0.3493, 0.1651, 0.9878], ["O", "2i", 0.3722, 0.2205, 0.7013]], "relaxed_in": "r²SCAN", "starting_structure": "a calculated one from the Open Quantum Materials Database"}, "ground_state": {"method": "r²SCAN", "program": "our DFT code", "energy_above_hull_meV_per_atom": 9, "magnetic_order": "none"}, "run_times": {"this_property": ["Our DFT code, r²SCAN single point with density of states (27 atoms, 60 k-points, 672-point k-mesh for the density of states): 89 s on 16 vCPUs (AMD EPYC)."]}}